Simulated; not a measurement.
{"formula": "Cu2B2SeS3", "space_group": "C2", "property": "point defect", "of": {"defect": "Be on B's site"}, "method": {"name": "HSE06 supercell at one k-point, with the atoms held where r²SCAN left them after a search in PBEsol, and corrected for its size", "program": "VASP 6.6.1, with our DFT code for the band gap and the permittivities, and pydefect 0.10.1 for the correction", "known_error": "Only two deep acceptors' levels were checked, which were 0.06 and 0.13 eV deeper than measured."}, "notes": ["Charges from +1 to −1 were calculated, in a supercell of 64 atoms whose images lie 10.2 Å apart. There, at one mean-value k-point, away from Γ, VASP relaxed seven defect structures with PBEsol, and then, with r²SCAN, the best at each charge that the defect held. A relaxation stops, often at its first step in the second functional, once it is predicted to gain under 4 meV more in the first or 8 meV in the second, and that gain is counted. One that runs out of steps may have up to 50 meV left. The size correction (after Kumagai and Oba) uses a static permittivity of 9.2 to 9.5 by axis.", "Only the nearest neighbours are listed, so longer bonds may be left out.", "The remaining notes are on the crystal's structure and ground state.", "r²SCAN puts Cu's and Ag's filled d levels too high, so such a compound's gap is typically 0.6 to 1.1 eV too narrow, and can close."], "caution": "Some of these results are doubtful; see the notes after them.", "structure": {"cell": {"a": 10.436, "b": 5.014, "c": 5.116, "beta": 118.37}, "sites": [["Cu", "4c", 0.1335, 0, 0.8728], ["B", "4c", 0.1283, 0.5226, 0.3879], ["Se", "2a", 0, 0.3104, 0], ["S", "2b", 0, 0.7168, 0.5], ["S", "4c", 0.2499, 0.7674, 0.3059]], "relaxed_in": "r²SCAN", "starting_structure": "a calculated one from the Open Quantum Materials Database"}, "values": {"host_band_gap_eV": 2.57, "stable_charges": [0, -1], "transition_levels": [{"charges": "0/-1", "above_valence_band_eV": 0.09, "below_conduction_band_eV": 2.48, "kind": "shallow acceptor"}]}, "ground_state": {"method": "r²SCAN", "program": "our DFT code", "energy_above_hull_meV_per_atom": 21, "magnetic_order": "none"}, "notes_on_the_results": {"notes": ["VASP then ran HSE06 on two of the defect's structures and on the perfect cell, with the atoms held. Those are the states that were stable in r²SCAN or might become so, and the hybrid hasn't tested any other charge. The valence-band top is the perfect cell's highest level, moved by r²SCAN's step from its k-point to the true top, and the gap of 2.6 eV is HSE06's by our DFT code.", "As the Fermi level rises through the gap, the defect's charge goes from 0 to −1. (0/−1) is shallow: no deeper state of its hole was found, and a hydrogen-like model with a calculated band mass of 0.57 free-electron masses binds it by roughly 0.089 eV. No positive state was found to be stable in the gap.", "Counting from the valence-band top, the study from r²SCAN's energies, in the same gap, has (0/−1) shallow, about 0.089 eV from the valence-band top by a hydrogen-like model.", "At a charge of −1, it has 3 S at 2.07 Å and 1 Se at 2.18 Å, where B had 3 S at 1.95 Å and 1 Se at 2.08 Å.", "In HSE06 some of the charge is in a band at a charge of 0, so that state is left out.", "These further numbers aren't settled. A state at a charge of 0 isn't counted, since some of the charge is in a band. If it is counted, then by HSE06's own states, at 0 and −1, (0/−1) lies 0.18 eV above the valence-band top. The energy of so spread a hole depends on the cell. At its one k-point, the perfect crystal's highest filled level lies 0.21 eV below the valence-band top, and the hole gains up to 0.14 eV by exchange with itself.", "A shallow level's depth isn't the hybrid's own, since the model takes its mass and permittivity from the study in r²SCAN. HSE06 often makes so wide a gap too narrow, by a few tenths of an eV or, in the widest, by over 2 eV, so levels may lie further from one edge or both than is given, and one just inside the true gap may be missed."]}, "run_times": {"this_property": ["Our DFT code, r²SCAN single point (8 atoms, 75 k-points): 9 s on 4 vCPUs (AMD EPYC).", "Our DFT code, HSE06 single point with band energies (8 atoms, 75 k-points, bands at 3 k-points): 45 s on 16 vCPUs (AMD EPYC).", "Our DFT code, r²SCAN single point with band energies (8 atoms, 180 k-points, bands at 4 k-points): 15 s on 4 vCPUs (AMD EPYC).", "Our DFT code, r²SCAN DFPT Γ-point phonons, permittivity and Born charges with their ground state (8 atoms, 128 k-points, further k-points of its own for the field's response): 28 s on 16 vCPUs (AMD EPYC).", "pydefect, finite-size charge corrections, 7 runs: 2 to 3 s each on 4 vCPUs (AMD EPYC), summing to 20 s.", "Its runs, timed or not, include those on the perfect crystal, and the semilocal search for the defect's structures."]}}